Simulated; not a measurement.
{"formula": "Rb3(B12H12)Br", "space_group": "R-3m", "property": "band gap", "method": {"name": "HSE06, without phonons or spin–orbit coupling, but for the values that name the coupling", "program": "dft"}, "notes": ["The change that spin–orbit coupling makes to the gap is from HSE06 made self-consistent with it.", "Coordinates of k are in the reciprocal axes of the conventional cell."], "structure": {"cell": {"a": 10.175, "c": 11.386}, "sites": [["Rb", "9d", 0.5, 0, 0.5], ["B", "18h", 0.058, 0.942, 0.3822], ["B", "18h", 0.0941, 0.9059, 0.528], ["H", "18h", 0.0991, 0.9009, 0.2988], ["H", "18h", 0.1608, 0.8392, 0.5493], ["Br", "3a", 0, 0, 0]], "relaxed_in": "r²SCAN", "starting_structure": "a calculated one from the Materials Project"}, "values": {"band_gap_eV": 6.11, "gap_type": "indirect", "valence_top_at": "zone-boundary point k = (0.5, 0, 0.5)", "conduction_bottom_at": "Γ", "least_direct_gap_eV": 6.15, "least_direct_gap_at": "Γ", "band_gap_with_spin_orbit_eV": 5.99, "least_direct_gap_with_spin_orbit_eV": 6.03}, "ground_state": {"method": "r²SCAN", "program": "dft", "energy_above_hull_meV_per_atom": 0, "band_gap_eV": 5.44, "magnetic_order": "none"}, "notes_on_the_results": {"on_the_method": {"known_error": "In our tests on 19 halides to which it gave over 6 eV, HSE06 was 2 eV narrower than the measured gap on average."}}, "run_times": {"this_property": ["HSE06 single point with band energies (28 atoms, 3×3×3 k-mesh, bands at 4 k-points): 43 s on 16 vCPUs (AMD EPYC).", "r²SCAN+SOC single point with band energies (28 atoms, 3×3×3 k-mesh, with a search for the band edges over many further k-points): 11 s on 16 vCPUs (AMD EPYC).", "HSE06+SOC single point with band energies (28 atoms, 3×3×3 k-mesh, bands at 1 k-point): 98 s on 16 vCPUs (AMD EPYC).", "Together these used 41 vCPU-minutes."]}}